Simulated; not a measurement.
{"formula": "MgGa2O4", "space_group": "P4_122", "property": "piezoelectric response", "method": {"name": "r²SCAN, from the Berry phases and stresses of strained cells, the Born charges and the vibrations at Γ, at 0 K", "program": "dft", "known_error": "In our tests of r²SCAN on three crystals like wurtzite, d₃₃ was 2 to 20% from the measured one, and a soft crystal's coefficients, or those whose electrons' and atoms' parts largely cancel, can be much further off."}, "notes": ["The coefficients are the independent ones of one domain, in Voigt's notation, with x along a and y in the plane of a and b. e is for a held strain, and d for a free crystal.", "The remaining notes are on the crystal's structure and ground state.", "The gap in r²SCAN is typically 20 to 30% too narrow, by our tests."], "caution": "Some of these results are doubtful; see the notes after them.", "values": {"largest_longitudinal_e_C_per_m2": 0.0, "largest_longitudinal_d_pC_per_N": 0.0, "largest_shear_d_pC_per_N": 0.1, "size_of_hydrostatic_d_pC_per_N": 0.0, "largest_longitudinal_g_mV_m_per_N": 0.0, "largest_thickness_coupling_k2_percent": 0.0, "largest_shear_thickness_coupling_k2_percent": 0.0, "largest_clamped_film_e31f_C_per_m2": 0.02, "largest_harvesting_figure_GPa": 0.0, "e_C_per_m2": {"e14": -0.02}, "d_pC_per_N": {"d14": -0.1}, "elastic_constants_GPa": {"C11": 351, "C12": 92.0, "C13": 152, "C33": 290, "C44": 130, "C66": 70.1}}, "structure": {"cell": {"a": 5.849, "c": 8.264}, "sites": [["Mg", "4a", 0, 0.2448, 0], ["Ga", "4b", 0.5, 0.2427, 0], ["Ga", "4c", 0.2533, 0.2533, 0.375], ["O", "8d", 0.0106, 0.2579, 0.751], ["O", "8d", 0.258, 0.4865, 0.9899]], "relaxed_in": "r²SCAN", "starting_structure": "a calculated one from the Open Quantum Materials Database"}, "ground_state": {"method": "r²SCAN", "program": "dft", "energy_above_hull_meV_per_atom": 0, "magnetic_order": "none"}, "notes_on_the_results": {"notes": ["Its symmetry allows a shear response alone, and no longitudinal one. Of e₁₄, 0.00 comes from the electrons with the atoms held, and −0.02 from the atoms' shifts.", "A plate's most nearly longitudinal thickness vibration has a coupling k² of under 0.1%, however the plate is cut. A shear thickness vibration's k² is under 0.1% in any cut.", "In a film that its substrate holds in the plane, the transverse coefficient e₃₁,f, which is the charge on its faces for a stretch in the plane, is up to 0.02 C/m² in size, with the film's normal along (x, y, z) = (0.37, 0.93, 0.10). The harvesting figure e₃₁,f²/ε is under 0.1 GPa.", "The largest shear coefficient of any cut is 0.1 pC/N in size, with the field along any direction normal to c, and the shear in the plane normal to the field. The crystal isn't polar, so an equal pressure on all sides gives no polarisation.", "No total e here reaches 0.1 C/m², and two programs' values can differ by 0.02 C/m², so e and the figures that follow from it are rough."]}, "run_times": {"this_property": ["r²SCAN DFPT Γ-point phonons, permittivity and Born charges with their ground state (28 atoms, 36 k-points, further k-points of its own for the field's response): 76 s on 16 vCPUs (AMD EPYC).", "r²SCAN single point with Berry-phase polarisation, 3 runs (28 atoms, 75 k-points): 79 s to 1.8 min each on 4 vCPUs (AMD EPYC), summing to 4.9 min.", "r²SCAN single point with Berry-phase polarisation, 2 runs (28 atoms, 75 k-points): 41 to 48 s each on 16 vCPUs (AMD EPYC).", "Together these used 64 vCPU-minutes."]}}